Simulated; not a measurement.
{"formula": "ScMn2", "space_group": "P6_3/mmc", "property": "relaxed structure and ground state", "method": {"name": "PBEsol", "program": "dft", "in_general": "The crystal is relaxed with density functional theory in a plane-wave PAW code, using PBEsol, a GGA functional, with spin. DFT starts from a learned potential's guess (PET-MAD or PET-OMat) where that lies near the starting structure, and from the starting structure too where the guess goes far. A few collinear magnetic orders are tried wherever a moment survives, and the relaxation keeps the starting symmetry unless such an order lowers it. All this is at 0 K, for perfectly ordered crystals, without zero-point energy, spin–orbit coupling, a Hubbard U or long-range dispersion forces."}, "structure": {"cell": {"a": 4.821, "c": 7.978}, "sites": [["Sc", "4f", "1/3", "2/3", 0.0631], ["Mn", "2a", 0, 0, 0], ["Mn", "6h", 0.8291, 0.6582, 0.25]], "relaxed_in": "PBEsol", "starting_structure": "a calculated one from the Materials Project", "before_relaxation": {"space_group": "P6_3/mmc", "cell": {"a": 5.342, "c": 8.235}, "sites": [["Sc", "4f", "1/3", "2/3", 0.0659], ["Mn", "2a", 0, 0, 0], ["Mn", "6h", 0.829, 0.658, 0.25]]}}, "values": {"volume_Å3_per_atom": 13.38, "density_g_per_cm3": 6.4, "formation_energy_eV_per_atom": -0.127, "band_gap_eV": 0.0, "magnetic_order": "antiferromagnetic", "net_spin_moment_μB_per_formula_unit": 0.0, "largest_atomic_spin_moment_μB": 0.87}, "notes_on_the_results": {"notes": ["Relaxed ScMn₂: space group P6_3/mmc, 12 atoms in the primitive cell, 13.38 Å³ per atom, 6.40 g/cm³", "Neighbours: Sc has 12 Mn (9 at 2.83 and 3 at 2.84 Å) and 4 Sc (3 at 2.96 and 1 at 2.98 Å). Mn1 has 6 Mn at 2.45 Å and 6 Sc at 2.83 Å [icosahedron]. Mn2 has 6 Mn (2 at 2.35, 2 at 2.45 and 2 at 2.47 Å) and 6 Sc (4 at 2.83 and 2 at 2.84 Å) [icosahedron].", "DFT ends in this structure both from the starting structure and from a learned potential's guess.", "Formation energy: −0.127 eV per atom, from hcp Sc (space group P6_3/mmc) and α-Mn (space group I-43m, taken as ferrimagnetic, unlike the real metal).", "Magnetism: undecided, since the lowest states are too close to rank with confidence. The results here are for one of them, which is antiferromagnetic, with no net moment. Spins are opposed in all of the Mn1–Mn1 pairs at 3.99 Å and in 2/3 at 4.82 Å. The spins form alternating (102) layers, 2.9 Å apart. The moments within atomic spheres, whose radii are about 0.4 of each atom's shortest bond and so grow with it, are Mn1 ±0.87 μB. DFT often gives a metal weak moments that the real one lacks, so these may not be real.", "This is the lowest state found from 22 collinear starts. On the structure relaxed from parallel spins, rougher runs with fewer k-points give the states these energies in meV per magnetic atom, by the share of Mn1–Mn1 pairs that are opposed: this order (all at 3.97 Å and 2/3 at 4.83 Å), −2.8; all at 3.97 Å and none at 4.83 Å (0.4 μB on Mn), −0.5; no moments, 0. With each relaxed and with the full k-points, this state lies 3.5 meV per magnetic atom below the state without moments. The atoms that count as magnetic here are 1/4 of the Mn.", "Band gap (PBEsol): none, so it is a metal. The density of states at the Fermi level, averaged over about 0.1 eV, is 1.13 per eV per atom."]}, "run_times": {"this_calculation": ["PBEsol single point, 15 runs: from 4 s (12 atoms, 75 k-points, spin-polarised) to 62 s (24 atoms, 192 k-points, spin-polarised, light settings) on 4 vCPUs, summing to 3.9 min.", "PBEsol single point, 9 runs (spin-polarised): from 11 s (12 atoms, 245 k-points, light settings) to 51 s (24 atoms, 160 k-points, light settings) on 16 vCPUs (AMD EPYC), summing to 3.5 min.", "PBEsol relaxation, 5 runs (12 atoms): from 8 s (320 k-points, 6 steps) to 22 s (100 k-points, spin-polarised, 9 steps) on 4 vCPUs (AMD EPYC), summing to 70 s.", "PBEsol relaxation, 7 runs: from 12 s (12 atoms, 320 k-points, spin-polarised, 7 steps) to 74 s (24 atoms, 350 k-points, spin-polarised, 6 steps) on 16 vCPUs (AMD EPYC), summing to 3.6 min.", "PBEsol single point, 4 runs (12 atoms, spin-polarised): from 24 s (240 k-points, light settings) to 76 s (75 k-points) on 4 vCPUs, summing to 3.1 min.", "PBEsol single point, 5 runs (spin-polarised, light settings): from 22 s to 2.0 min (both of those: 24 atoms, 120 k-points) on 16 vCPUs (AMD EPYC), summing to 4.0 min.", "PBEsol single point with band energies (24 atoms, 350 k-points, bands at 145 k-points, spin-polarised): 50 s on 16 vCPUs (AMD EPYC).", "Together these used 3.8 vCPU-hours."]}}